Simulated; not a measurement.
{"formula": "Na2Ag2UTe4", "space_group": "C2/m", "property": "band gap", "method": {"name": "HSE06, without phonons or spin–orbit coupling", "program": "dft", "known_error": "We have no test on such magnets, and in our tests on four magnetic dioxides of actinides HSE06 missed the measured gap by 0.3 eV on average."}, "notes": ["Whether the gap is direct is judged in the zone of the magnetic cell, which is twice as large as the crystal's primitive cell and folds its bands.", "HSE06 with spin–orbit coupling isn't set up here for magnets.", "Spin–orbit coupling, which is left out, splits a partly filled f shell, and may change this gap markedly.", "The remaining notes are on the crystal's structure and ground state.", "A partly filled 5f shell has several states in r²SCAN, and a calculation can end in one that is up to 0.1 eV per atom above the lowest, with another gap and another ranking of the magnetic orders. In our tests, r²SCAN's volumes for metals with moments on uranium ran from 4% too small to 7% too large.", "DFT can miss strong correlation in the 5f bands of uranium, so the real states at the Fermi level may be quite different.", "r²SCAN+rVV10 can give a metal moments that are too large, or that the real one lacks, and can choose the wrong order."], "caution": "The crystal's structure or ground state is in some doubt; see the notes after the results.", "values": {"band_gap_eV": 1.12, "gap_type": "indirect", "least_direct_gap_eV": 1.27, "band_gap_with_spin_orbit_eV": null}, "structure": {"cell": {"a": 15.808, "b": 4.402, "c": 8.14, "beta": 115.1}, "sites": [["Na", "4i", 0.1309, 0, 0.5724], ["Ag", "4i", 0.3123, 0, 0.0035], ["U", "2a", 0, 0, 0], ["Te", "4i", 0.2121, 0, 0.2338], ["Te", "4i", 0.5026, 0, 0.7377]], "relaxed_in": "r²SCAN+rVV10", "starting_structure": "a calculated one from the Alexandria database"}, "ground_state": {"method": "r²SCAN+rVV10", "program": "dft", "energy_above_hull_meV_per_atom": 0, "band_gap_eV": 0.0, "band_gap_with_spin_orbit_eV": 0.0, "magnetic_order": "antiferromagnetic"}, "notes_on_the_results": {"notes": ["The structure was relaxed as a metal's, since r²SCAN+rVV10 leaves it no gap.", "The remaining notes are on the crystal's structure and ground state.", "The ground state's moments on uranium are the spins alone, without the orbital moments that spin–orbit coupling brings. The real moments on uranium, and their order, may be quite different, and in many such metals they vanish."]}, "run_times": {"this_property": ["HSE06 single point with band energies, 2 runs (18 atoms, 36 k-points, bands at 8 k-points, spin-polarised): 18 to 22 min each on 32 vCPUs.", "PBEsol+U single point, with its SCF unconverged (18 atoms, 12 k-points, spin-polarised): 23 min on 4 vCPUs (Intel Xeon).", "PBEsol+U single point, 2 runs (18 atoms, 12 k-points, spin-polarised): 43 s to 6.3 min each on 4 vCPUs (Intel Xeon).", "PBEsol+U search for the lowest filling of the orbitals (18 atoms, 12 k-points, spin-polarised, light settings): 9.4 min on 16 vCPUs (Intel Xeon).", "Together these used 26 vCPU-hours."]}}